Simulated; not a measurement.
{"formula": "ZnF2", "space_group": "Pbcn", "property": "lattice thermal conductivity", "of": {"temperature_K": 600}, "method": {"name": "the phonons' Boltzmann equation with three-phonon, four-phonon and isotope scattering, and wave-like tunnelling between branches, on forces from r²SCAN", "program": "The DFT code, phono3py 4.13 and FourPhonon 1.3, with our own scripts for the force constants", "known_error": "In our tests near 300 K, some in PBEsol, crystals that were too anharmonic for this method or had imaginary modes came out at 0.3 to 4 times the measured value."}, "notes": ["Wavevectors q are in the reciprocal axes of the conventional cell.", "The remaining notes are on the crystal's structure and ground state.", "The gap of a halide in r²SCAN is typically 25 to 35% too narrow, by our tests."], "caution": "Some of these results are doubtful; see the notes after them.", "structure": {"cell": {"a": 4.675, "b": 5.659, "c": 5.138}, "sites": [["Zn", "4c", 0, 0.162, 0.25], ["F", "8d", 0.2315, 0.1121, 0.5804]], "relaxed_in": "r²SCAN", "starting_structure": "a calculated one from the Materials Project"}, "values": {"conductivity_W_per_m_K": null}, "ground_state": {"method": "r²SCAN", "program": "dft", "energy_above_hull_meV_per_atom": 0, "magnetic_order": "none"}, "notes_on_the_results": {"notes": ["The conductivity isn't settled, since in displacements as large as thermal motion's at 600 K the cubic forces are 30.2% of the harmonic ones, and we trust force constants of the lattice at rest only up to 30%. Its phonons' widths are on average 7.7% of their frequencies. The fitted force constants give no imaginary phonon.", "The solution itself came to 2.71 W/(m K), as a mean over directions. That and the figures below may be far off, and count as no values. In our tests, crystals that were too anharmonic mostly came out at 0.4 to 0.9 times their measured conductivities, but CuI at 4 times. The force constants were fitted to the forces in 118 randomly displaced supercells, with Born charges found by perturbation theory with r²SCAN.", "By direction, the solution came to 2.59 W/(m K) along a, 2.59 along b and 2.96 along c.", "The heat capacity is 3.52 MJ/(m³ K). In displacements as large as classical thermal motion's, the cubic forces are 30% of the harmonic ones. The strongest bonds set that figure, which says little of a loosely held atom. Over all the modes, most of which carry little heat, the phonons' widths are on average 7.7% of their frequencies. Four-phonon collisions make 15% of the scattering of those that carry the heat.", "Half of the heat is carried by phonons below 69 cm⁻¹, and nine tenths below 234, in a spectrum that reaches 511. Half is carried by free paths of over 6.4 nm, in modes that hold 1.6% of the heat capacity. Half is carried by phonons that are faster than 2.5 km/s, and half by those that live longer than 2.2 ps. These medians follow whichever modes still carry the heat, so more scattering can raise them.", "By frequency, in steps of 50 cm⁻¹ from zero, the shares of the heat are 32, 36, 12, 6, 5, 3 and 2%, with 3% above 350. By branch, counted from the lowest at each wavevector, the first 6 carry 27, 20, 22, 4, 2 and 1%, and the other 30 together 23%.", "These are the 8 modes with the largest shares of the heat on this mesh of 729 wavevectors, each with its number of equivalent wavevectors, its frequency, speed and lifetime, and their joint share: branch 3 at q = (0, 0, 1/9), ×2, 41 cm⁻¹, 5.5 km/s, 10 ps, 2.4%; branch 3 at q = (1/9, 0, 0), ×2, 41 cm⁻¹, 5.0 km/s, 10 ps, 2.3%; branch 3 at q = (0, 1/9, 0), ×2, 35 cm⁻¹, 5.3 km/s, 12 ps, 2.3%; branch 3 at q = (0, 1/9, 1/9), ×4, 53 cm⁻¹, 5.2 km/s, 5.7 ps, 1.9%; branch 3 at q = (1/9, 1/9, 1/9), ×8, 69 cm⁻¹, 5.0 km/s, 3.0 ps, 1.8%; branch 3 at q = (1/9, 0, 1/9), ×4, 59 cm⁻¹, 5.2 km/s, 4.4 ps, 1.6%; branch 1 at q = (0, 1/9, 1/9), ×4, 27 cm⁻¹, 2.7 km/s, 16 ps, 1.5%; branch 1 at q = (1/9, 1/9, 1/9), ×8, 28 cm⁻¹, 2.3 km/s, 12 ps, 1.4%. The modes nearest Γ also stand for the longer waves that the mesh misses, so their shares, and those of the lowest frequencies, depend on the mesh. The four-phonon rates are sampled at random, so the lifetime and share of a mode that is scattered mostly that way can be far off.", "It would be 13% higher without four-phonon scattering, the same with one isotope of each element, and the same by relaxation times. Tunnelling between modes gives 26% of it, or 0.71 W/(m K), which is left out of the shares of the heat above. Our own correction for the longest sound waves, which phono3py's mesh samples poorly, gives 8% of the conductivity. In grains of 100 nm, whose walls scatter every phonon, it is 2.45 W/(m K), or 90% as much. Of the heat in those grains, tunnelling aside, half is carried below 78 cm⁻¹ and nine tenths below 246, and the lowest three branches carry 65%. With the bulk crystal's tunnelling, the conductivity within such a grain is 2.33 W/(m K) along a, 2.33 along b and 2.67 along c. Tunnelling isn't calculated again for the mean values without four-phonon scattering, with one isotope of each element and in grains, but is held at 0.71 W/(m K).", "By the fitted force constants, the lowest optical mode at Γ is 115 cm⁻¹, moving the atoms mostly along b, with 83% of its kinetic energy on Zn and 17% on F; and the lowest mode of the waves that double the cell, at q = (1/2, 1/2, 0), is 69 cm⁻¹, with 82% of its kinetic energy on Zn and 18% on F.", "At 600 K its phonons are strongly damped. Heat then also shifts their frequencies, which is left out, and can change the value by a third or more.", "A separate calculation of its harmonic spectrum, by frozen waves, found no imaginary mode at its own wavevectors."]}, "run_times": {"this_property": ["Drawing of randomly displaced supercells: 2 s on 4 vCPUs (AMD EPYC).", "r²SCAN single point, 36 runs: from 8 s (48 atoms, 12 k-points) to 20 s (60 atoms, 2×2×2 k-mesh) on 16 vCPUs (AMD EPYC), summing to 6.7 min.", "r²SCAN single point, 86 runs: from 10 s (36 atoms, 2×2×2 k-mesh) to 25 s (60 atoms, 6 k-points) on 4 vCPUs (AMD EPYC), summing to 24 min.", "r²SCAN DFPT permittivity and Born charges with their ground state (12 atoms, 72 k-points, further k-points of its own for the field's response): 15 s on 16 vCPUs (AMD EPYC).", "phono3py and FourPhonon, phonon Boltzmann transport with three-phonon scattering and randomly sampled four-phonon processes, after a fit of force constants to given forces (12 atoms, 729 three-phonon q-points): 3.5 min on 16 vCPUs (Intel Xeon).", "Together these used 4.4 vCPU-hours."]}}